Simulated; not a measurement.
{"what": "Modifying a surface, as before an etch: added HBr, on bare Si(111), with adatoms and rest atoms (2×2)", "coverage": "12 HBr molecules in the cell, which is 7.8 per nm², or 1 for each (1×1) cell of the unreconstructed face", "series": "The coverage changes, through 1, 3, 6, 9 and 12 in the cell.", "method": "Plane-wave PAW DFT in our DFT code, with a smooth cutoff centred on 570 eV, a Γ-centred 3×3 mesh, a dipole correction, and Gaussian smearing of 0.02 eV, extrapolated to zero. Slabs and gases were relaxed in r²SCAN+rVV10. RPBE, rev-vdW-DF2 and HSE06 are single points on the r²SCAN+rVV10 structures and lattice, and of those only rev-vdW-DF2 has dispersion. The cell keeps the untreated lattice, so a modified layer can be strained. Energies have no zero-point, thermal or spin–orbit terms, and none is a barrier. Each slab's energy had a search for lower electronic states, spin-polarised ones included (a lighter one in HSE06). Each gas is the lowest of a few shapes, in each functional's own lowest spin, which needn't be the measured ground state.", "starting_surface": "H₁₂Si₇₅, over 153.5 Å². The slab was cut from the bulk crystal, with 3 bilayers, adatoms on T4 sites and an H-capped back. The lowest bilayer and its H are held. The (2×2) pattern is a model of the real face's larger 7×7 reconstruction.", "search": "Basin hopping with short anneals, on the learned potentials PET-MAD-XS and PET-MAD-S (1.6), which have no spin, tried 25,991 structures, with the added atoms on the surface, in its bonds and beneath it. From the lowest, 200 more were tried on another learned potential. In at least one round the lowest there didn't count, as part of its layer had come off or stood too high. The lowest structures with other added elements were also tried here, first on a learned potential. The surface's own atoms could move, but none was added or lost. A structure didn't count if a molecule had come off (but for a hydride that hydrogen bonds hold), if two like added atoms had bonded, if one lay among the held atoms, or if it stood over 6 Å above the starting top. DFT calculated 20 of them and relaxed 13, with PET-MAD-S choosing the optimiser's steps. The lowest in this cell needn't be the real surface's form, nor one that it can reach.", "known_errors": "This kind's check against measurements passed for structures, and missed for energies and levels. In r²SCAN+rVV10, 25 bond lengths of adatoms on metals, Si and Ge were off by a mean 1.3% (0.03 Å), and the commonest site was right in all 30 layers, though for I on Ni(100) the lowest structure was a rebuilt one, and not the measured overlayer. It overbound H, O, Cl and I on metals by a mean 12% of the bond to the free atom (0.41 eV in 14 cases, against a mark of 8%), and by 28% in the four with a halogen. On those 14, rev-vdW-DF2 erred by 12% and RPBE by 5%. They take the lowest calculated coverage, which can be below the measured one. In r²SCAN+rVV10, eight changes of a work function, ionisation energy or electron affinity were off by a mean 38% (0.51 eV, against a mark of 25%), and 11 of 12 measured signs were right. The largest error was 87% (2.6 eV), for O on diamond, where the search found a rebuilt layer that the real surface needn't have. No binding energy was checked on a semiconductor. Against nine measured enthalpies of reactions among main-group gases, the bare electronic energies were off by a mean 2% (0.16 eV) in r²SCAN+rVV10, 8% in RPBE, 5% in rev-vdW-DF2 and 2% in HSE06. Against four of tungsten's fluorides, which also lack spin–orbit coupling, r²SCAN+rVV10 overbound by a mean 7% (0.9 eV). Removal energies haven't been checked against measurements, and aren't etch rates. They can jump by several eV between coverages, with how well the hole heals. Of about 1,600 whose remaining atoms another calculation also reached, a fifth were over 10% lower with the rest in its lowest known form. RPBE's removal energies can be far below the others'. In one test each on Si, TiN and HfO₂, relaxing the slabs in RPBE at its own volume raised them by 1, 5 and 19% (up to 0.65 eV), which closed under a fifth of that difference. A second search, twice as hard and from another seed, ended over 0.05 eV a cell above or below the first in 3 of 78 plain overlayers, and in 33 of 76 rebuilt layers. Those 33 differed by a median 3% of the mean reaction energy (0.04 eV), and four by over 10%. On the same structures and one k-point, VASP differed from our DFT code by a mean 0.7% in both 173 reaction energies (0.01 eV) and 100 removal energies (0.03 eV). Lower structures can still have been missed. A rebuilt layer's shift of levels depends on the structure that its search ended in, which all the methods share. In 76 such layers a second search moved it by a mean 22% (0.24 eV) in r²SCAN+rVV10, and by up to 2 eV, with a change of sign. It moved 78 plain overlayers' shifts by a mean 4%, and seven of those by 0.05 to 0.5 eV.", "lowest_structure_in_r²SCAN+rVV10": "Back bonds broken in the cell: 12. Added atoms that lie beneath a neighbour: 0. Atoms other than H, N, O, S and halogens that lie over 1.2 Å from the starting places that they best match: 4 Si (up to 5.3 Å; 2 lifted by over 1.5 Å, and at most 3.6). Still whole: 0 of the 12 HBr.", "reaction_energies_eV (negative is downhill)": [{"reaction": "HBr(g) → HBr(surface, split or whole)", "mean_from_the_starting_surface": {"r²SCAN+rVV10": -1.85, "RPBE": -1.23, "rev-vdW-DF2": -1.69, "HSE06": -1.62}, "methods_on_its_sign": "they agree", "mean_from_9_to_12_in_the_cell": {"r²SCAN+rVV10": -0.46, "RPBE": 0.12, "rev-vdW-DF2": -0.38, "HSE06": -0.15}}], "taking_off_an_atom": {"about": "The energy to take one atom of the surface into the gas, alone or with ligands from within 5 Å. PET-MAD-S ranked up to 12 unlike atoms that have enough within that reach, mostly with only their own and the nearest others, and DFT relaxed what the easiest of those left behind. That had no further search, so each value is an upper bound on its reaction's energy in this cell. A lone atom was taken from a modified site. Bonds and moves are net changes, since a like atom can drop into the hole. Only these products were tried.", "from_this_surface": [{"leaves_as": "SiBr₃(g)", "its_unpaired_electrons_in_r²SCAN+rVV10": 1, "energy_eV": {"r²SCAN+rVV10": 2.51, "RPBE": 1.0, "rev-vdW-DF2": 2.46, "HSE06": 1.8}, "methods_on_the_sign": "they agree", "bonds_cut": {"Si–Si": 1}, "its_ligands": "It had 3 of its 3 ligands already.", "atoms_tried": 12, "largest_move_of_the_rest_Å": 1.86}, {"leaves_as": "SiBr₂(g)", "its_unpaired_electrons_in_r²SCAN+rVV10": 0, "energy_eV": {"r²SCAN+rVV10": 1.59, "RPBE": -0.03, "rev-vdW-DF2": 1.26, "HSE06": 0.79}, "methods_on_the_sign": "too near zero to tell", "bonds_cut": {"Si–Si": 1, "Si–H": 1}, "net_bonds_gained_by_the_rest": {"Si–H": 1}, "its_ligands": "It had 2 of its 2 ligands already.", "atoms_tried": 12, "largest_move_of_the_rest_Å": 2.2}, {"leaves_as": "SiBr₄(g)", "its_unpaired_electrons_in_r²SCAN+rVV10": 0, "energy_eV": {"r²SCAN+rVV10": 1.45, "RPBE": -0.38, "rev-vdW-DF2": 1.39, "HSE06": 0.45}, "methods_on_the_sign": "they disagree, though the two with dispersion agree", "bonds_cut": {"Si–Si": 1, "Si–Br": 1}, "net_bonds_gained_by_the_rest": {"Si–Si": 1}, "its_ligands": "It had 3 of its 4 ligands, and took 1 from other atoms.", "atoms_tried": 11, "largest_move_of_the_rest_Å": 3.3}], "from_the_starting_surface": [{"leaves_as": "Si(g)", "its_unpaired_electrons_in_r²SCAN+rVV10": 2, "energy_eV": {"r²SCAN+rVV10": 5.23, "RPBE": 4.85, "rev-vdW-DF2": 5.2, "HSE06": 5.11}, "methods_on_the_sign": "they agree", "bonds_cut": {"Si–Si": 4}, "atoms_tried": 5, "largest_move_of_the_rest_Å": 0.53}]}, "the_modified_layer": {"about": "All in r²SCAN+rVV10, as means over each group. For the surface's own atoms, two numbers are the values before and after the modification. Bonds are judged by distance. A back bond joins two of the starting surface's atoms, other than H and terminal groups, and counts as broken once it's 25% longer or another atom has gone into it. ICOHP (more negative for a stronger covalent bond, and not a bond energy) and the bond order ICOBI come from our DFT code's own, still provisional projection, and compare only between bonds of the same elements. Bader's charges are left out where their basins are in doubt. Löwdin's depend on the projection, and show only trends.", "added_atoms": [{"atoms": "12 Br, bonded to 1 Si", "height_over_those_Å": 1.12, "Bader_charge_e": -0.68, "Löwdin_charge_e": -0.16, "Br–Si": {"length_Å": 2.222, "ICOHP_eV": -6.37, "ICOBI": 0.91}}, {"atoms": "12 H, bonded to 1 Si", "height_over_those_Å": 0.93, "Bader_charge_e": -0.65, "Löwdin_charge_e": -0.05, "H–Si": {"length_Å": 1.484, "ICOHP_eV": -6.06, "ICOBI": 0.92}}], "lowest_and_highest_added_atom_over_the_starting_top_Å": [-2.85, 3.78], "mean_distance_to_the_nearest_like_added_atom_Å": {"H": 2.51, "Br": 3.58}, "the_surface's_atoms": [{"atoms": "2 Si, bonded to 1 Br of the added atoms", "rise_Å": 0.01, "Bader_charge_e": [-0.13, 0.47], "change_of_Löwdin_charge_e": 0.22, "back_bonds_an_atom": {"before": 4.0, "kept": 3.0, "broken": 1.0}, "kept_back_bonds": {"to": "Si", "length_Å": [2.398, 2.336], "ICOHP_eV": [-5.02, -5.59], "ICOBI": [0.873, 0.911]}}, {"atoms": "1 Si, bonded to 2 Br and 1 H of the added atoms", "rise_Å": 1.28, "Bader_charge_e": [0.13, 1.97], "change_of_Löwdin_charge_e": 0.49, "back_bonds_an_atom": {"before": 4.0, "kept": 1.0, "broken": 3.0}, "kept_back_bonds": {"to": "Si", "length_Å": [2.472, 2.391], "ICOHP_eV": [-4.27, -5.3], "ICOBI": [0.851, 0.882]}}, {"atoms": "1 lifted Si, bonded to 2 Br and 1 H of the added atoms", "rise_Å": 3.62, "Bader_charge_e": [-0.49, 1.91], "change_of_Löwdin_charge_e": 0.56, "back_bonds_an_atom": {"before": 5.0, "kept": 1.0, "broken": 4.0}, "kept_back_bonds": {"to": "Si", "length_Å": [2.389, 2.378], "ICOHP_eV": [-4.46, -5.29], "ICOBI": [0.807, 0.888]}}, {"atoms": "1 Si, bonded to 3 Br of the added atoms", "rise_Å": 1.2, "Bader_charge_e": [0.13, 1.82], "change_of_Löwdin_charge_e": 0.56, "back_bonds_an_atom": {"before": 4.0, "kept": 1.0, "broken": 3.0}, "kept_back_bonds": {"to": "Si", "length_Å": [2.471, 2.37], "ICOHP_eV": [-4.28, -5.42], "ICOBI": [0.852, 0.863]}}, {"atoms": "1 lifted Si, bonded to 3 Br of the added atoms", "rise_Å": 3.53, "Bader_charge_e": [-0.13, 1.82], "change_of_Löwdin_charge_e": 0.63, "back_bonds_an_atom": {"before": 4.0, "kept": 1.0, "broken": 3.0}, "kept_back_bonds": {"to": "Si", "length_Å": [2.471, 2.378], "ICOHP_eV": [-4.27, -5.34], "ICOBI": [0.851, 0.866]}}, {"atoms": "10 Si, bonded to 1 H of the added atoms", "rise_Å": -0.11, "Bader_charge_e": [0.09, null], "change_of_Löwdin_charge_e": 0.14, "back_bonds_an_atom": {"before": 3.7, "kept": 3.0, "broken": 0.7}, "kept_back_bonds": {"to": "Si", "length_Å": [2.386, 2.348], "ICOHP_eV": [-5.19, -5.56], "ICOBI": [0.91, 0.932]}}], "broken_back_bonds_in_the_cell": 12}, "levels_eV": {"about": "The edges are the highest filled and lowest empty levels on the mesh, from the vacuum over the top face. The whole slab's are often states of its untreated back, so the upper half's take only levels with a third or more of their weight above about the starting slab's middle, and can jump by 1 eV or more as a level crosses that share. They are a thin slab's, which may be surface states, and aren't the bulk's ionisation energy or electron affinity.", "edges": {"r²SCAN+rVV10": {"before": {"whole_slab": [-5.07, -4.35], "upper_half": [-5.07, -4.35]}, "after": {"whole_slab": [-5.75, -4.39], "upper_half": [-5.75, -4.39]}}, "HSE06": {"before": {"whole_slab": [-5.21, -4.15], "upper_half": [-5.21, -4.15]}, "after": {"whole_slab": [-6.04, -4.26], "upper_half": [-6.04, -4.26]}}}, "rise_of_the_vacuum_level_over_the_held_atoms'_potential": {"r²SCAN+rVV10": 0.54, "RPBE": 0.53, "rev-vdW-DF2": 0.56, "HSE06": 0.67}}, "other_structures": {"others_that_r²SCAN+rVV10_relaxed_to_within_0.01_to_0.2_eV_a_cell": 2}, "structure": {"about": "Relaxed in r²SCAN+rVV10, in Cartesian Å, and without its 36 deepest atoms.", "cell": [[13.315, 0.0, 0.0], [-6.657, 11.531, 0.0], [0.0, 0.0, 29.0]], "added": ["Br 3.94 10.98 15.51", "Br 11.00 2.92 14.59", "Br 7.61 1.71 14.26", "Br 2.35 5.71 14.14", "Br 8.84 6.06 14.14", "Br 0.28 0.60 14.05", "Br 0.94 9.58 14.02", "Br 3.46 2.30 13.84", "Br -3.30 9.39 13.82", "H 0.70 3.38 13.40", "Br 6.56 8.65 13.23", "H -0.85 11.51 12.70", "Br -1.10 5.97 12.67", "Br 5.58 5.25 12.67", "H -0.76 2.83 12.06", "H 8.91 3.84 12.04", "H 2.19 7.66 12.04", "H 2.30 0.00 12.02", "H 5.55 2.08 11.94", "H -1.14 9.45 11.94", "H 4.90 10.57 11.54", "H 4.97 8.86 10.32", "H 6.47 9.81 10.24", "H 4.43 11.51 8.88"], "others": ["Si 11.39 0.83 13.98", "Si 2.05 3.82 13.01", "Si 0.60 11.49 12.95", "Si 8.63 7.90 12.93", "Si 10.87 0.35 11.71", "Si 8.60 0.08 10.98", "Si -1.09 2.11 10.80", "Si 2.19 3.87 10.62", "Si -4.45 7.71 10.58", "Si 2.16 7.67 10.56", "Si 8.86 3.87 10.55", "Si 2.29 0.04 10.54", "Si 5.53 5.71 10.47", "Si 5.54 1.99 10.47", "Si -1.10 9.59 10.46", "Si -1.15 5.78 10.44", "Si 1.07 1.92 9.83", "Si 1.16 9.66 9.82", "Si 4.35 7.62 9.79", "Si 7.77 1.95 9.79", "Si 7.76 5.79 9.78", "Si 4.48 0.03 9.76", "Si 1.08 5.76 9.76", "Si -5.45 9.67 9.75", "Si 11.05 3.84 9.75", "Si -2.25 7.70 9.71", "Si 4.37 3.84 9.70", "Si 1.10 1.93 7.46", "Si 1.13 9.64 7.45", "Si 7.79 1.91 7.44", "Si 4.44 7.67 7.44", "Si 7.77 5.77 7.42", "Si 4.45 0.01 7.41", "Si 1.11 5.77 7.41", "Si -5.53 9.61 7.41", "Si 11.10 3.84 7.40", "Si 4.45 11.52 7.38", "Si -2.23 7.69 7.37", "Si 4.41 3.84 7.37", "Si 0.01 7.71 6.65", "Si 6.66 3.84 6.65", "Si 6.66 7.69 6.64", "Si 0.01 0.01 6.64", "Si 3.33 9.60 6.63", "Si 6.67 0.01 6.63", "Si 0.00 3.84 6.63", "Si 3.31 1.91 6.63", "Si 9.99 1.92 6.63", "Si 9.98 5.76 6.62", "Si 3.33 5.77 6.62", "Si -3.32 9.62 6.62"]}, "run_times": ["r²SCAN+rVV10 relaxation of the starting surface in our DFT code, with other functionals' single points (87 atoms): 509 s on 16 vCPUs (AMD EPYC).", "r²SCAN+rVV10 relaxations of a gas in our DFT code, with other functionals' single points, 5 runs (1 to 5 atoms): 101 to 470 s each on 8 vCPUs (AMD EPYC, Intel Xeon).", "r²SCAN+rVV10 relaxations with the treatment undone, in our DFT code (87 atoms): 156 s on 16 vCPUs (Intel Xeon 6975P-C).", "r²SCAN+rVV10 relaxations of the surfaces that products leave behind, in our DFT code, with other functionals' single points, 2 runs (86 to 106 atoms): 1,273 to 7,068 s each on 16 vCPUs (AMD EPYC, Intel Xeon 6975P-C).", "HSE06 single points in our DFT code, from r²SCAN+rVV10's states, 2 runs (87 to 111 atoms): 68 to 132 s each on one H100.", "basin hopping on the learned potentials PET-MAD-XS and PET-MAD-S (1.6), 2 runs (111 atoms): 2,861 to 4,263 s each on 16 vCPUs (AMD EPYC, Intel Xeon).", "random changes to structures, with no calculation: 7 s on 4 vCPUs (AMD EPYC).", "relaxations with a learned potential, and not DFT, 2 runs (111 atoms): 1 to 8 s each on one shared H100.", "r²SCAN+rVV10 relaxations of a coverage's candidates in our DFT code, with other functionals' single points (111 atoms): 1,668 s on 16 vCPUs (AMD EPYC).", "a look for atoms to remove, on the learned potential PET-MAD-S (1.6): 116 s on 16 vCPUs (AMD EPYC 9755)."]}